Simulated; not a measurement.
{"formula": "Zr3Te4S2", "space_group": "P3m1", "property": "orbital make-up of the electronic states", "method": {"name": "r²SCAN+rVV10, with Löwdin's projections of the states", "program": "our DFT code", "known_error": "In our tests on 61 crystals, our DFT code and VASP agreed within 0.05 eV on a centre and 1 point on a share nine times in ten, but another choice of orbitals often changes a share by 10 to 60% of itself, and typically moves a centre by 0.1 eV, or by 0.3 for an early metal's d and 0.7 for a metal's p."}, "notes": ["Our DFT code projects the states on free atoms' orbitals, made orthogonal by Löwdin's method, and our own script averages over energy, so counts and shares are approximate.", "A shell's centre is the mean energy of the middle 80% of its filled states, over all its element's atoms, and its marks are the means around their 10% and 90% points. Its count includes its share of the bonds, so a formally empty shell has one too.", "Energies are from the Fermi level, and states are counted down to −17 eV. A shell may have gaps between its marks, so its centre is a mean and needn't be a level. Weight in a distant band can pull a mark far out, and the centre too.", "Densities of states are of both spins, and are converged to about 5%, except beside narrow peaks and in dips. Those at the Fermi level are averaged over about 0.1 eV, so beside a steep edge they take in its tail.", "The rest of the states lies in shells that aren't named, such as most elements' outer s, or in no orbital, as between the atoms. Most metals' empty p shells aren't projected on, so their neighbours' counts and shares take in part of that weight.", "These states are calculated without spin–orbit coupling, which would split Te 5p."], "caution": "The crystal's structure or ground state is in some doubt; see the notes after the results.", "values": {"filled_shells": {"Zr 4d": {"electrons_per_atom": 2.8, "centre_eV": null, "lower_mark_eV": null, "upper_mark_eV": -1.4}, "Te 5s": {"electrons_per_atom": 1.8, "centre_eV": -11.15, "lower_mark_eV": -11.7, "upper_mark_eV": -8.4}, "Te 5p": {"electrons_per_atom": 4.3, "centre_eV": -2.68, "lower_mark_eV": -4.5, "upper_mark_eV": -1.2}, "S 3p": {"electrons_per_atom": 4.6, "centre_eV": -4.05, "lower_mark_eV": -5.1, "upper_mark_eV": -2.2}}, "states_at_the_fermi_level_per_eV_per_atom": 0.12, "mean_states_per_eV_per_atom_in_ranges_from_the_fermi_level": {"−1.5 to 0 eV": 0.29, "−0.3 to 0 eV": 0.069, "0 to 0.3 eV": 0.27, "0 to 1.5 eV": 0.56}, "shares_at_the_fermi_level_percent": {"Zr 4d": 65, "Te 5p": 28, "S 3p": 2, "Te 5s": 1, "the rest": 4}, "states_at_the_fermi_level_per_eV_per_atom_of_its_element": {"Zr 4d": 0.23, "Te 5s": 0.003, "Te 5p": 0.074, "S 3p": 0.013}}, "structure": {"cell": {"a": 3.878, "c": 19.511}, "sites": [["Zr", "1a", 0, 0, 0], ["Zr", "1a", 0, 0, 0.3197], ["Zr", "1a", 0, 0, 0.6762], ["Te", "1b", "1/3", "2/3", 0.2262], ["Te", "1b", "1/3", "2/3", 0.58], ["Te", "1b", "1/3", "2/3", 0.9038], ["Te", "1c", "2/3", "1/3", 0.413], ["S", "1c", "2/3", "1/3", 0.0648], ["S", "1c", "2/3", "1/3", 0.7409]], "relaxed_in": "r²SCAN+rVV10", "starting_structure": "a calculated one, made by putting other elements into a structure from the Materials Project or the Crystallography Open Database and relaxing it with the learned potential PET-OMat"}, "ground_state": {"method": "r²SCAN+rVV10", "program": "our DFT code", "energy_above_hull_meV_per_atom": 13, "magnetic_order": "none"}, "notes_on_the_results": {"notes": ["Part of Zr 4d lies far down, among the s bands, which pull its lower mark down to −8.6 eV, and can pull its centre too, which comes out at −3.41 eV, so neither is given as a value.", "Within 1.5 eV of the Fermi level the density of states, per eV and atom and averaged over about 0.1 eV, is highest (1.08) at +0.65 eV. It stays above half of that from +0.33 to +0.93 eV. Within 1.5 eV of the Fermi level it is lowest (0.057) at −0.20 eV.", "The remaining notes are on the crystal's structure and ground state.", "The crystal's relaxation moved far from the starting structure."]}, "run_times": {"this_property": ["Our DFT code, r²SCAN+rVV10 single point with density of states (9 atoms, 363 k-points, 1,600-point k-mesh for the density of states): 39 s on 16 vCPUs (AMD EPYC)."]}}